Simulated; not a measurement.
{"formula": "MgCu2Zn3", "space_group": "P6_3/mmc", "property": "relaxed structure and formation energy", "method": {"name": "r²SCAN", "program": "dft", "known_error": "On alloys and other crystals with few anions or none in our tests, it missed measured formation enthalpies by 0.05 eV per atom and volumes by 1.5% on average. Its competing phases and elements may have used any of our builds. Put on one zero, their energies agreed within 0.13 meV per atom in nine of ten, but about one magnetic run in fifty ended in another state."}, "notes": ["A learned potential took the relaxation's first steps, and DFT finished it. No distortion of lower symmetry was looked for, except any that an order of spins or orbitals brings, so the crystal may be unstable against one.", "The hull is built from a list of measured and predicted phases of these elements, in the same method. Most of those were relaxed by a learned potential and then loosely by DFT, which in a few left the potential's cell as it was.", "In our tests the cohesive energies of 22 transition metals missed by 0.4 eV per atom on average, and a compound carries its elements' errors in proportion.", "The states at the Fermi level are averaged over about 0.1 eV.", "A label such as Zn1 counts that element's sites, in the structure's order.", "The formation energy is relative to hcp Mg, fcc Cu and hcp Zn.", "Our list of phases has no other structure of this formula, so none was compared."], "structure": {"cell": {"a": 4.242, "c": 10.756}, "sites": [["Mg", "2b", 0, 0, 0.25], ["Cu", "4f", "1/3", "2/3", 0.1276], ["Zn", "2a", 0, 0, 0], ["Zn", "4f", "1/3", "2/3", 0.6094]], "relaxed_in": "r²SCAN", "before_relaxation": {"source": "a calculated one from the Alexandria database", "space_group": "P6_3/mmc", "cell": {"a": 4.263, "c": 11.23}, "sites": [["Mg", "2b", 0, 0, 0.25], ["Cu", "4f", "1/3", "2/3", 0.1302], ["Zn", "2a", 0, 0, 0], ["Zn", "4f", "1/3", "2/3", 0.607]]}}, "values": {"formation_energy_eV_per_atom": -0.076, "energy_above_hull_meV_per_atom": 90, "cohesive_energy_eV_per_atom": 2.39, "band_gap_eV": 0.0, "states_at_fermi_level_per_eV_per_atom": 0.22, "unenhanced_sommerfeld_coefficient_mJ_per_K2_per_mol_of_atoms": 0.51, "density_g_per_cm3": 6.89, "volume_Å3_per_atom": 13.96, "magnetic_order": "none", "dimensions_of_bonding": 3, "is_polar": false, "nearest_neighbours_Å": {"Cu–Zn": 2.46, "Mg–Zn": 2.69}, "neighbours": {"Mg": "8 Zn (2 at 2.69 and 6 at 2.88 Å) and 6 Cu at 2.78 Å", "Cu": "7 Zn (3 at 2.46, 1 at 2.55 and 3 at 2.81 Å), 1 Cu at 2.63 Å and 3 Mg at 2.78 Å", "Zn1": "2 Mg at 2.69 Å, 6 Zn at 2.72 Å and 6 Cu at 2.81 Å", "Zn2": "4 Cu (3 at 2.46 and 1 at 2.55 Å), 4 Zn (3 at 2.72 and 1 at 3.02 Å) and 3 Mg at 2.88 Å"}, "lowest_mixture_of_other_formulas": [{"formula": "Cu5Zn8", "space_group": "I-43m", "share_of_atoms": 0.5, "formation_energy_eV_per_atom": -0.126, "structure_is_from": "the Materials Project"}, {"formula": "MgCuZn", "space_group": "Imma", "share_of_atoms": 0.346, "formation_energy_eV_per_atom": -0.208, "structure_is_from": "the Materials Project"}, {"formula": "Mg2CuZn3", "space_group": "R-3m", "share_of_atoms": 0.154, "formation_energy_eV_per_atom": -0.198, "structure_is_from": "Alexandria"}], "energy_above_that_mixture_meV_per_atom": 90}, "notes_on_the_results": {"notes": ["No lower state came from starting with parallel spins."]}, "run_times": {"relaxation_and_ground_state": ["The learned potential PET-MAD, first guess at the structure, which DFT may not use (12 atoms): 8 s on 4 vCPUs (AMD EPYC).", "r²SCAN single point, 5 runs (12 atoms): from 11 s (324 k-points, light settings) to 25 s (324 k-points, spin-polarised, light settings) on 4 vCPUs (Intel Xeon), summing to 88 s.", "r²SCAN relaxation, 2 runs (12 atoms): 9 s (324 k-points, 4 steps) and 13 s (720 k-points, 6 steps) on 16 vCPUs (Intel Xeon).", "r²SCAN single point with band energies (12 atoms, 324 k-points, bands at 128 k-points): 10 s on 16 vCPUs (Intel Xeon).", "Together these used 15 vCPU-minutes."]}}